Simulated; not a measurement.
{"formula": "Zr3AuAl3Si2", "space_group": "P-62m", "property": "orbital make-up of the electronic states", "method": {"name": "r²SCAN, with Löwdin's projections of the states", "program": "our DFT code", "known_error": "In our tests on 61 crystals, our DFT code and VASP agreed within 0.05 eV on a centre and 1 point on a share nine times in ten, but another choice of orbitals often changes a share by 10 to 60% of itself, and typically moves a centre by 0.1 eV, or by 0.3 for an early metal's d and 0.7 for a metal's p."}, "notes": ["Our DFT code projects the states on free atoms' orbitals, made orthogonal by Löwdin's method, and our own script averages over energy, so counts and shares are approximate.", "A shell's centre is the mean energy of the middle 80% of its filled states, over all its element's atoms, and its marks are the means around their 10% and 90% points. Its count includes its share of the bonds, so a formally empty shell has one too.", "Energies are from the Fermi level, and states are counted down to −12 eV, or −17 for Zr 4d, Al 3p and Si 3p. A shell may have gaps between its marks, so its centre is a mean and needn't be a level. Weight in a distant band can pull a mark far out, and the centre too.", "Densities of states are of both spins, and are converged to about 5%, except beside narrow peaks and in dips. Those at the Fermi level are averaged over about 0.1 eV, so beside a steep edge they take in its tail.", "The rest of the states lies in shells that aren't named, such as most elements' outer s, or in no orbital, as between the atoms. Most metals' empty p shells aren't projected on, so their neighbours' counts and shares take in part of that weight.", "These states are calculated without spin–orbit coupling, which would split Au 5d."], "structure": {"cell": {"a": 6.87, "c": 3.821}, "sites": [["Zr", "3f", 0.4048, 0, 0], ["Au", "1a", 0, 0, 0], ["Al", "3g", 0.7399, 0, 0.5], ["Si", "2d", "1/3", "2/3", 0.5]], "relaxed_in": "r²SCAN", "starting_structure": "a calculated one from the Alexandria database"}, "values": {"filled_shells": {"Zr 4d": {"electrons_per_atom": 3.3, "centre_eV": -2.34, "lower_mark_eV": -6.7, "upper_mark_eV": -0.3}, "Au 5d": {"electrons_per_atom": 9.5, "centre_eV": -6.57, "lower_mark_eV": -7.4, "upper_mark_eV": -4.8}, "Al 3p": {"electrons_per_atom": 2.3, "centre_eV": -4.04, "lower_mark_eV": -8.7, "upper_mark_eV": -0.8}, "Si 3p": {"electrons_per_atom": 3.0, "centre_eV": -3.66, "lower_mark_eV": -6.3, "upper_mark_eV": -1.7}}, "states_at_the_fermi_level_per_eV_per_atom": 0.58, "mean_states_per_eV_per_atom_in_ranges_from_the_fermi_level": {"−1.5 to 0 eV": 0.47, "−0.3 to 0 eV": 0.41, "0 to 0.3 eV": 0.5, "0 to 1.5 eV": 0.51}, "shares_at_the_fermi_level_percent": {"Zr 4d": 79, "Al 3p": 8, "Si 3p": 3, "Au 5d": 1, "the rest": 9}, "states_at_the_fermi_level_per_eV_per_atom_of_its_element": {"Zr 4d": 1.37, "Au 5d": 0.076, "Al 3p": 0.13, "Si 3p": 0.085}}, "ground_state": {"method": "r²SCAN", "program": "our DFT code", "energy_above_hull_meV_per_atom": 96, "magnetic_order": "none"}, "notes_on_the_results": {"notes": ["Within 1.5 eV of the Fermi level the density of states, per eV and atom and averaged over about 0.1 eV, is highest (0.87) at −0.50 eV. It stays above half of that from −0.83 to −0.23 eV. Within 1.5 eV of the Fermi level it is lowest (0.16) at the lower end of that range."]}, "run_times": {"this_property": ["Our DFT code, r²SCAN single point with density of states, 2 runs (9 atoms, 2,057-point k-mesh for the density of states, spin-polarised): 39 s (324 k-points) and 83 s (1,134 k-points) on 16 vCPUs (Intel Xeon)."]}}